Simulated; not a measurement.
{"formula": "Cs6PbSe4", "space_group": "P6_3mc", "property": "Bader charges", "method": {"name": "r²SCAN+rVV10, with Bader's analysis of the density", "program": "our DFT code", "known_error": "In our tests on over 100 crystals, our DFT code's and VASP's mean charges of an element differed by 0.01 e in the median, and by about 0.3 e at most, in perchlorates, where our DFT code's match a calculation with all the electrons."}, "notes": ["Sites are numbered by element in the order of the structure's list, and are given only where an element's atoms differ by 0.05 e or more.", "A Bader charge is not an oxidation state: in a salt it's usually smaller, and in an alloy it also counts how the atoms share the space.", "Our own script averages the atoms' charges, and gives any maximum of the density on a bond between two like atoms of a non-metal or metalloid to those atoms.", "The values leave out spin–orbit coupling."], "caution": "The crystal's structure or ground state is in some doubt; see the notes after the results.", "values": {"mean_charges_e": {"Cs": 0.75, "Pb": 0.73, "Se": -1.3}, "charges_of_unlike_sites_e": {"Se1": -1.26, "Se2": -1.32}, "mean_basin_volumes_Å3": {"Cs": 39.3, "Pb": 29.8, "Se": 46.1}}, "structure": {"cell": {"a": 11.647, "c": 8.017}, "sites": [["Cs", "6c", 0.1497, 0.8503, 0], ["Cs", "6c", 0.477, 0.523, 0.2914], ["Pb", "2b", "1/3", "2/3", 0.656], ["Se", "2b", "1/3", "2/3", 0.0126], ["Se", "6c", 0.1895, 0.8105, 0.5635]], "relaxed_in": "r²SCAN+rVV10", "starting_structure": "a calculated one from the Alexandria database"}, "ground_state": {"method": "r²SCAN+rVV10", "program": "our DFT code", "energy_above_hull_meV_per_atom": 0, "magnetic_order": "none"}, "notes_on_the_results": {"notes": ["The basins leave out 4% of the cell, where the density is under 0.001 electrons per bohr³.", "The remaining notes are on the crystal's structure and ground state.", "The crystal's relaxation moved far from the starting structure.", "Spin–orbit coupling narrows the gap in r²SCAN+rVV10 little, if at all. In our tests on such compounds of Pb, Bi or Po, that gap was typically 20 to 30% narrower than HSE06's, which may itself be too wide."]}, "run_times": {"this_property": ["Our DFT code, r²SCAN+rVV10 single point with Bader charges (22 atoms, 80 k-points): 69 s on 16 vCPUs (Intel Xeon)."]}}